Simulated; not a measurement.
{"formula": "Cs2LiVS4", "space_group": "Fddd", "property": "refractive index and optical absorption", "method": {"name": "r²SCAN+rVV10 by independent particles, moved to HSE06's gap, without excitons, local fields, phonons or spin–orbit coupling", "program": "dft", "known_error": "In our tests on 54 crystals with direct gaps over 1.2 eV, it missed the refractive index measured below the gap by 3% on average, while Abbe numbers were about a quarter too high, and absorption near the edge was often only half the measured."}, "notes": ["The onsets share the error of HSE06's gap. We have no test on such crystals, and in our tests on other compounds of early transition metals HSE06 was usually wider than the measured gap, mostly an edge of absorption, by 0.4 to 1.0 eV.", "The remaining notes are on the crystal's structure and ground state.", "The gap in r²SCAN+rVV10 is typically 20 to 30% too narrow, by our tests."], "structure": {"origin_choice": 2, "cell": {"a": 5.831, "b": 13.601, "c": 24.207}, "sites": [["Cs", "16g", 0.125, 0.125, 0.4475], ["Li", "8a", 0.125, 0.125, 0.125], ["V", "8b", 0.125, 0.125, 0.625], ["S", "32h", 0.0921, 0.2847, 0.9257]], "relaxed_in": "r²SCAN+rVV10", "starting_structure": "a measured one from the Crystallography Open Database"}, "values": {"refractive_index_at_long_wavelengths": 2.09, "electronic_permittivity": 4.37, "refractive_index_at_589_nm": 2.25, "refractive_index_at_589_nm_by_polarisation": {"along a": 2.31, "along b": 2.22, "along c": 2.21}, "birefringence_at_long_wavelengths": 0.056, "birefringence_at_589_nm": 0.102, "abbe_number": null, "onset_of_direct_absorption_at_1_per_μm_eV": 2.83, "onset_above_band_gap_eV": 0.21, "onset_of_direct_absorption_at_10_per_μm_eV": 3.09, "direct_absorption_at_589_nm_per_μm": 0, "efficiency_of_an_ideal_solar_cell_0.5_μm_thick_by_direct_absorption_percent": 7.3}, "ground_state": {"method": "r²SCAN+rVV10", "program": "dft", "energy_above_hull_meV_per_atom": 0, "magnetic_order": "none"}, "notes_on_the_results": {"notes": ["Every transition is moved up by 0.78 eV, which makes the least direct gap 2.62 eV, as in HSE06. That is also its band gap.", "The transition across r²SCAN+rVV10's least direct gap, at Γ, is weak: its Kane energy 2|p|²/m is 0.07 eV, as a mean over polarisations (0.22 along a, 0.00 along b and 0.00 along c). The first transition at that point whose mean Kane energy is 1 eV or more lies 0.84 eV higher.", "Some polarisation reaches 1 per μm at 2.68 eV, and at 3.16 eV all of them do, a spread of 0.48 eV. By axis, it is first reached at 2.68 eV along a, 3.16 eV along b and 3.07 eV along c.", "Up to 10 eV, the mean ε₂, smoothed, has 5 peaks, of which the lowest in energy and the most prominent are 5.1 at 3.4 eV, 4.5 at 4.2 eV, 5.2 at 5.6 eV and 3.3 at 9.1 eV.", "The mean index rises by 0.1816 from 656 to 486 nm, for an Abbe number of 6.9, which doesn't count, since the crystal absorbs at or near those wavelengths.", "Sunlight (AM1.5G) offers 4.8 mA/cm² above the band gap of 2.62 eV, of which a film 500 nm thick on a mirror, with no reflection at its front, absorbs 3.4. With only the radiative loss of a perfect absorber with that gap, a film's efficiency would be 7.3%."]}, "run_times": {"this_property": ["HSE06 single point with band energies (16 atoms, 24 k-points, bands at 1 k-point): 24 s on 16 vCPUs (AMD EPYC).", "r²SCAN+rVV10 single point with independent-particle optics, 2 runs (16 atoms, 40 k-points): 33 s (1 k-point for the optics, 41 empty bands) and 16 min (95 empty bands) on 4 vCPUs (AMD EPYC).", "Together these used 72 vCPU-minutes."]}}